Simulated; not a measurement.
{"formula": "KGaGeTe3", "space_group": "Cmcm", "property": "orbital make-up of the electronic states", "method": {"name": "r²SCAN+rVV10, with Löwdin's projections of the states", "program": "our DFT code", "known_error": "In our tests on 61 crystals, our DFT code and VASP agreed within 0.05 eV on a centre and 1 point on a share nine times in ten, but another choice of orbitals often changes a share by 10 to 60% of itself, and typically moves a centre by 0.1 eV, or by 0.3 for an early metal's d and 0.7 for a metal's p."}, "notes": ["Our DFT code projects the states on free atoms' orbitals, made orthogonal by Löwdin's method, and our own script averages over energy, so counts and shares are approximate.", "A shell's centre is the mean energy of the middle 80% of its filled states, over all its element's atoms, and its marks are the means around their 10% and 90% points. Its count includes its share of the bonds, so a formally empty shell has one too.", "Energies are from the Fermi level, and states are counted down to −17 eV. A shell may have gaps between its marks, so its centre is a mean and needn't be a level. Weight in a distant band can pull a mark far out, and the centre too.", "Densities of states are of both spins, and are converged to about 5%, except beside narrow peaks and in dips. Those at the Fermi level are averaged over about 0.1 eV, so beside a steep edge they take in its tail.", "The empty d shell of K isn't projected on, though those of Ca, Sr and Ba are. So the other atoms' figures take in part of that weight, and can read up to about a fifth higher than they would beside one of those three.", "The rest of the states lies in shells that aren't named, such as most elements' outer s, or in no orbital, as between the atoms. Most metals' empty p shells aren't projected on, so their neighbours' counts and shares take in part of that weight.", "These states are calculated without spin–orbit coupling, which would split Te 5p."], "caution": "The crystal's structure or ground state is in some doubt; see the notes after the results.", "values": {"filled_shells": {"K 3p": {"electrons_per_atom": 6.0, "centre_eV": -14.68, "lower_mark_eV": -14.7, "upper_mark_eV": -14.6}, "Ga 4s": {"electrons_per_atom": 1.2, "centre_eV": -7.32, "lower_mark_eV": -12.3, "upper_mark_eV": -4.2}, "Ga 4p": {"electrons_per_atom": 1.9, "centre_eV": null, "lower_mark_eV": null, "upper_mark_eV": -1.8}, "Ge 4s": {"electrons_per_atom": 1.9, "centre_eV": -6.97, "lower_mark_eV": -10.7, "upper_mark_eV": -0.9}, "Ge 4p": {"electrons_per_atom": 2.0, "centre_eV": null, "lower_mark_eV": null, "upper_mark_eV": -1.7}, "Te 5s": {"electrons_per_atom": 1.7, "centre_eV": -11.09, "lower_mark_eV": -12.5, "upper_mark_eV": -6.8}, "Te 5p": {"electrons_per_atom": 4.4, "centre_eV": -2.58, "lower_mark_eV": -5.7, "upper_mark_eV": -1.0}}, "states_at_the_fermi_level_per_eV_per_atom": 0.019, "mean_states_per_eV_per_atom_in_ranges_from_the_fermi_level": {"−1.5 to 0 eV": 0.46, "−0.3 to 0 eV": 0.046, "0 to 0.3 eV": 0.015, "0 to 1.5 eV": 0.1}, "shares_at_the_fermi_level_percent": {"Te 5p": 57, "Ge 4s": 17, "Ge 4p": 12, "Ga 4s": 8, "Ga 4p": 4, "the rest": 2}, "states_at_the_fermi_level_per_eV_per_atom_of_its_element": {"Ga 4s": 0.008, "Ga 4p": 0.005, "Ge 4s": 0.019, "Ge 4p": 0.013, "Te 5s": 0.0, "Te 5p": 0.021}}, "structure": {"cell": {"a": 4.313, "b": 15.425, "c": 11.231}, "sites": [["K", "4c", 0, 0.2527, 0.25], ["Ga", "4c", 0, 0.5446, 0.25], ["Ge", "4a", 0, 0, 0], ["Te", "4c", 0, 0.9385, 0.25], ["Te", "8f", 0, 0.3692, 0.5529]], "relaxed_in": "r²SCAN+rVV10", "starting_structure": "a calculated one from the Open Quantum Materials Database"}, "ground_state": {"method": "r²SCAN+rVV10", "program": "our DFT code", "energy_above_hull_meV_per_atom": 39, "magnetic_order": "none"}, "notes_on_the_results": {"notes": ["Part of Ga 4p lies far down, among the s bands, which pull its lower mark down to −11.8 eV, and can pull its centre too, which comes out at −5.48 eV, so neither is given as a value.", "Part of Ge 4p lies far down, among the s bands, which pull its lower mark down to −10.6 eV, and can pull its centre too, which comes out at −3.92 eV, so neither is given as a value.", "Within 1.5 eV of the Fermi level the density of states, per eV and atom and averaged over about 0.1 eV, is highest (1.13) at −1.35 eV. It stays above half of that from −1.88 to −1.07 eV, which reaches beyond those 1.5 eV. Within 1.5 eV of the Fermi level it is lowest (0.009) at +0.05 eV.", "The remaining notes are on the crystal's structure and ground state.", "The ground state's bands, in r²SCAN+rVV10, touch or overlap only slightly, and that functional can close a real gap."]}, "run_times": {"this_property": ["Our DFT code, r²SCAN+rVV10 single point with density of states (12 atoms, 324 k-points, 1,536-point k-mesh for the density of states): 44 s on 16 vCPUs (AMD EPYC)."]}}